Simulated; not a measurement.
{"formula": "P4O10", "space_group": "R3c", "property": "orbital make-up of the electronic states", "method": {"name": "r²SCAN+rVV10, with Löwdin's projections of the states", "program": "our DFT code", "known_error": "In our tests on 61 crystals, our DFT code and VASP agreed within 0.05 eV on a centre and 1 point on a share nine times in ten, but another choice of orbitals often changes a share by 10 to 60% of itself, and typically moves a centre by 0.1 eV, or by 0.3 for an early metal's d and 0.7 for a metal's p."}, "notes": ["Our DFT code projects the states on free atoms' orbitals, made orthogonal by Löwdin's method, and our own script averages over energy, so counts and shares are approximate.", "A shell's centre is the mean energy of the middle 80% of its filled states, over all its element's atoms, and its marks are the means around their 10% and 90% points. Its count includes its share of the bonds, so a formally empty shell has one too.", "What a shell has below the lowest energy that is counted, as in the 2s bands of N, O and F, is left out, so its count can be short.", "Energies are from the valence-band top, and states are counted down to −12 eV. A shell may have gaps between its marks, so its centre is a mean and needn't be a level. Weight in a distant band can pull a mark far out, and the centre too.", "The shares of the highest filled and the lowest empty state are means over any states that are degenerate with them. Those within 0.3 eV can differ, since a flatter band nearby can outweigh that state.", "The remaining notes are on the crystal's structure and ground state.", "A real form can lie above another if it is made at high pressure or temperature. DFT can also misrank two forms, as r²SCAN puts rutile above anatase, and hcp Co above bcc.", "In a crystal of molecules, the gap in r²SCAN+rVV10 was typically 35 to 45% narrower than by G₀W₀ in our tests."], "caution": "Some of these results are doubtful; see the notes after them.", "structure": {"cell": {"a": 9.924, "c": 13.397}, "sites": [["P", "6a", 0, 0, 0], ["P", "18b", 0.0054, 0.1658, 0.1714], ["O", "6a", 0, 0, 0.3927], ["O", "18b", 0.0071, 0.1485, 0.0525], ["O", "18b", 0.0098, 0.3047, 0.2073], ["O", "18b", 0.1475, 0.005, 0.7043]], "relaxed_in": "r²SCAN+rVV10", "starting_structure": "a measured one from the Crystallography Open Database"}, "values": {"filled_shells": {"P 3p": {"electrons_per_atom": 1.2, "centre_eV": -5.53, "lower_mark_eV": -9.8, "upper_mark_eV": -0.5}, "O 2p": {"electrons_per_atom": 4.9, "centre_eV": -2.64, "lower_mark_eV": -8.1, "upper_mark_eV": -0.2}}, "shares_within_0.3_eV_of_the_valence_band_top_percent": {"O 2p": 94, "P 3p": 3, "the rest": 3}, "shares_within_0.3_eV_of_the_conduction_band_bottom_percent": {"O 2p": 14, "P 3p": 5, "the rest": 81}, "shares_of_the_highest_filled_state_percent": {"O 2p": 94, "P 3p": 3, "the rest": 3}, "shares_of_the_lowest_empty_state_percent": {"O 2p": 14, "P 3p": 3, "the rest": 83}}, "ground_state": {"method": "r²SCAN+rVV10", "program": "our DFT code", "energy_above_hull_meV_per_atom": 61, "magnetic_order": "none"}, "notes_on_the_results": {"notes": ["The rest of the states lies in shells that aren't named, such as most elements' outer s, or in no orbital, as between the atoms. At the conduction-band bottom it is so large that the named shells are a poor description.", "The remaining notes are on the crystal's structure and ground state.", "Its volume ends 7% smaller than in the measured structure from which it began. The calculation leaves out thermal and zero-point expansion.", "The crystal lies 61 meV per atom above another structure of this formula, a measured one (COD 2003536) in space group Pnma, whose strongest bonds, judged by their lengths, form layers."]}, "run_times": {"this_property": ["Our DFT code, r²SCAN+rVV10 single point with density of states (28 atoms, 4×4×4 k-mesh, 8×8×8 k-mesh for the density of states): 29 s on 16 vCPUs (AMD EPYC)."]}}